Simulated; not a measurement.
{"formula": "Tl2TeBr6", "space_group": "P4/mnc", "property": "lattice thermal conductivity", "of": {"temperature_K": 300}, "method": {"name": "harmonic phonons by finite displacements in r²SCAN+rVV10", "program": "Our DFT code for the forces and phonopy 4.13 for the interpolation, with our own scripts for the force constants and sums", "known_error": "In our tests of r²SCAN, 11 of 136 crystals with a measured structure had an imaginary mode, and in 7 crystals whose lowest mode was at 20i to 73i cm⁻¹, VASP's lay within 9 cm⁻¹ of it."}, "notes": ["The vibrations are calculated without spin–orbit coupling, which can shift them with such heavy atoms.", "The remaining notes are on the crystal's structure and ground state.", "Without spin–orbit coupling, the gap in r²SCAN+rVV10 of a halide of Tl or Pb is typically about 10% too narrow.", "With spin–orbit coupling a gap in r²SCAN+rVV10 is usually too narrow, so it needn't be nearer the real one than the gap without."], "caution": "Some of these results are doubtful; see the notes after them.", "structure": {"cell": {"a": 7.28, "c": 10.987}, "sites": [["Tl", "4d", 0, 0.5, 0.25], ["Te", "2a", 0, 0, 0], ["Br", "4e", 0, 0, 0.2476], ["Br", "8h", 0.2052, 0.3097, 0]], "relaxed_in": "r²SCAN+rVV10", "starting_structure": "a measured one from the Crystallography Open Database"}, "values": {"conductivity_W_per_m_K": null}, "ground_state": {"method": "r²SCAN+rVV10", "program": "our DFT code", "energy_above_hull_meV_per_atom": 0, "magnetic_order": "none"}, "notes_on_the_results": {"notes": ["No conductivity was calculated, since the Boltzmann equation needs every phonon to be real.", "There are imaginary modes at 1 of the 6 wavevectors that were calculated. The lowest calculated mode is 15i cm⁻¹ at Γ. It has 50% of its kinetic energy on Br and 50% on Tl. Br moves furthest. So the crystal would probably distort at 0 K, unless zero-point motion prevents it. Heat can make such a structure stable, which harmonic phonons can't show."]}, "run_times": {"this_property": ["Our DFT code, r²SCAN+rVV10 single point (18 atoms, 64 k-points): 29 s on 4 vCPUs (AMD EPYC).", "Our DFT code, r²SCAN+rVV10 single point, 39 runs: from 14 s (18 atoms, 64 k-points) to 50 s (36 atoms, 32 k-points) on 16 vCPUs (AMD EPYC), summing to 21 min.", "Our DFT code, r²SCAN DFPT permittivity and Born charges with their ground state (18 atoms, 36 k-points, further k-points of its own for the field's response): 39 s on 16 vCPUs (Intel Xeon).", "phonopy, phonon spectrum and thermal properties from given force constants (18 atoms): 2 s on 4 vCPUs (AMD EPYC).", "phonopy, phonon density of states from given force constants (18 atoms): 2 s on 4 vCPUs (AMD EPYC).", "Together these used 5.8 vCPU-hours."]}}